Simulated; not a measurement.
{"formula": "C7H5BrN2", "space_group": "P2_1/c", "property": "orbital make-up of the electronic states", "method": {"name": "r²SCAN+rVV10, with Löwdin's projections of the states", "program": "our DFT code", "known_error": "In our tests on 61 crystals, our DFT code and VASP agreed within 0.05 eV on a centre and 1 point on a share nine times in ten, but another choice of orbitals often changes a share by 10 to 60% of itself, and typically moves a centre by 0.1 eV, or by 0.3 for an early metal's d and 0.7 for a metal's p."}, "notes": ["Our DFT code projects the states on free atoms' orbitals, made orthogonal by Löwdin's method, and our own script averages over energy, so counts and shares are approximate.", "A shell's centre is the mean energy of the middle 80% of its filled states, over all its element's atoms, and its marks are the means around their 10% and 90% points. Its count includes its share of the bonds, so a formally empty shell has one too.", "Energies are from the valence-band top, and states are counted down to −12 eV. A shell may have gaps between its marks, so its centre is a mean and needn't be a level. Weight in a distant band can pull a mark far out, and the centre too.", "The shares of the highest filled and the lowest empty state are means over any states that are degenerate with them. Those within 0.3 eV can differ, since a flatter band nearby can outweigh that state.", "The rest of the states lies in shells that aren't named, such as most elements' outer s, or in no orbital, as between the atoms.", "These states are calculated without spin–orbit coupling, which would split Br 4p.", "The remaining notes are on the crystal's structure and ground state.", "In a crystal of molecules, the gap in r²SCAN+rVV10 was typically 35 to 45% narrower than by G₀W₀ in our tests."], "caution": "Some of these results are doubtful; see the notes after them.", "values": {"filled_shells": {"C 2p": {"electrons_per_atom": 2.7, "centre_eV": -4.99, "lower_mark_eV": -9.8, "upper_mark_eV": -0.5}, "H 1s": {"electrons_per_atom": 0.7, "centre_eV": -6.61, "lower_mark_eV": -10.4, "upper_mark_eV": -4.1}, "N 2p": {"electrons_per_atom": 3.6, "centre_eV": -4.97, "lower_mark_eV": -9.9, "upper_mark_eV": -0.9}, "Br 4p": {"electrons_per_atom": 5.0, "centre_eV": -2.59, "lower_mark_eV": -5.6, "upper_mark_eV": -1.0}}, "shares_within_0.3_eV_of_the_valence_band_top_percent": {"C 2p": 79, "N 2p": 16, "Br 4p": 4, "the rest": 1}, "shares_within_0.3_eV_of_the_conduction_band_bottom_percent": {"C 2p": 71, "N 2p": 22, "Br 4p": 1, "the rest": 6}, "shares_of_the_highest_filled_state_percent": {"C 2p": 70, "N 2p": 24, "Br 4p": 5, "the rest": 1}, "shares_of_the_lowest_empty_state_percent": {"C 2p": 71, "N 2p": 22, "Br 4p": 1, "the rest": 6}}, "structure": {"cell": {"a": 8.861, "b": 13.166, "c": 5.741, "beta": 103.55}, "sites": [["C", "4e", 0.0492, 0.0943, 0.296], ["C", "4e", 0.0538, 0.1435, 0.5188], ["C", "4e", 0.1028, 0.6558, 0.9645], ["C", "4e", 0.1931, 0.6136, 0.1686], ["C", "4e", 0.1996, 0.1627, 0.6669], ["C", "4e", 0.3101, 0.0888, 0.3553], ["C", "4e", 0.3264, 0.1341, 0.5802], ["H", "4e", 0.1389, 0.5314, 0.4622], ["H", "4e", 0.1434, 0.6902, 0.8197], ["H", "4e", 0.2135, 0.1965, 0.8425], ["H", "4e", 0.3177, 0.6063, 0.2219], ["H", "4e", 0.4114, 0.0677, 0.2908], ["N", "4e", 0.1025, 0.5778, 0.315], ["N", "4e", 0.1717, 0.0677, 0.213], ["Br", "4e", 0.4704, 0.655, 0.7261]], "relaxed_in": "r²SCAN+rVV10", "starting_structure": "a measured one from the Crystallography Open Database"}, "ground_state": {"method": "r²SCAN+rVV10", "program": "our DFT code", "energy_above_hull_meV_per_atom": 296, "magnetic_order": "none"}, "notes_on_the_results": {"notes": ["What a shell has below the lowest energy that is counted, as in the 2s bands of N, O and F, is left out, so its count can be short. That limit may run through a band here, so the marks and centres of H 1s may depend on it."]}, "run_times": {"this_property": ["Our DFT code, r²SCAN+rVV10 single point with density of states (60 atoms, 45 k-points, 350-point k-mesh for the density of states): 85 s on 16 vCPUs (AMD EPYC)."]}}